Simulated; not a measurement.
{"formula": "Ba2La2CoW2O12", "space_group": "R-3m", "property": "Bader charges", "method": {"name": "r²SCAN+U (U = 2.3 eV on Co and 3 eV on W), with Bader's analysis of the density", "program": "our DFT code", "known_error": "In our tests on over 100 crystals, our DFT code's and VASP's mean charges of an element differed by 0.01 e in the median, and by about 0.3 e at most, in perchlorates, where our DFT code's match a calculation with all the electrons."}, "notes": ["Sites are numbered by element in the order of the structure's list, and are given only where an element's atoms differ by 0.05 e or more.", "A Bader charge is not an oxidation state: in a salt it's usually smaller, and in an alloy it also counts how the atoms share the space.", "Our own script averages the atoms' charges, and gives any maximum of the density on a bond between two like atoms of a non-metal or metalloid to those atoms.", "The values leave out spin–orbit coupling.", "The remaining notes are on the crystal's structure and ground state.", "In our tests on oxides, the gap in r²SCAN with a U missed measured ones by 0.5 eV on average, and was about as often too wide as too narrow.", "r²SCAN+U can choose the wrong magnetic order, or give one to a crystal that really has none."], "caution": "The crystal's structure or ground state is in some doubt; see the notes after the results.", "structure": {"cell": {"a": 5.669, "c": 27.461}, "sites": [["Ba", "6c", 0, 0, 0.1334], ["La", "6c", 0, 0, 0.294], ["Co", "3a", 0, 0, 0], ["W", "6c", 0, 0, 0.4191], ["O", "18h", 0.1543, 0.8457, 0.6281], ["O", "18h", 0.1677, 0.8323, 0.2157]], "relaxed_in": "r²SCAN+U (U = 2.3 eV on Co and 3 eV on W)", "starting_structure": "a calculated one from the Open Quantum Materials Database"}, "values": {"mean_charges_e": {"Ba": 1.63, "La": 2.21, "Co": 1.44, "W": 3.15, "O": -1.29}, "charges_of_unlike_sites_e": {"O1": -1.34, "O2": -1.23}, "mean_basin_volumes_Å3": {"Ba": 21.8, "La": 17.9, "Co": 8.4, "W": 8.4, "O": 12.5}}, "ground_state": {"method": "r²SCAN+U", "program": "our DFT code", "energy_above_hull_meV_per_atom": 25, "magnetic_order": "ferromagnetic", "kind_of_order_is_decided_in_this_method": false}, "notes_on_the_results": {"notes": ["The remaining notes are on the crystal's structure and ground state.", "The magnetic order is undecided, since the lowest states are too close to rank with confidence."]}, "run_times": {"this_property": ["Our DFT code, r²SCAN+U single point with Bader charges (19 atoms, 196 k-points, spin-polarised): 25 s on 16 vCPUs (AMD EPYC)."]}}